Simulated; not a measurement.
{"formula": "Cs4CeY3S8", "space_group": "R-3m", "property": "Bader charges", "method": {"name": "r²SCAN+rVV10, with Bader's analysis of the density", "program": "our DFT code", "known_error": "In our tests on over 100 crystals, our DFT code's and VASP's mean charges of an element differed by 0.01 e in the median, and by about 0.3 e at most, in perchlorates, where our DFT code's match a calculation with all the electrons."}, "notes": ["A Bader charge is not an oxidation state: in a salt it's usually smaller, and in an alloy it also counts how the atoms share the space.", "Our own script averages the atoms' charges, and gives any maximum of the density on a bond between two like atoms of a non-metal or metalloid to those atoms.", "The remaining notes are on the crystal's structure and ground state.", "r²SCAN leaves the 4f electron of trivalent Ce at the Fermi level, which can make an insulator a metal. A partly filled 4f shell has several states in r²SCAN, and a calculation can end in one that is up to 0.1 eV per atom above the lowest.", "Beside the open 4f shell of trivalent Ce, Eu or Yb, the gap in r²SCAN+rVV10 usually opens at the 4f levels, and was 4 to 8 times too narrow in our tests on five oxides.", "r²SCAN+rVV10 can choose the wrong magnetic order, or give one to a crystal that really has none."], "caution": "The crystal's structure or ground state is in some doubt; see the notes after the results.", "values": {"mean_charges_e": {"Cs": 0.79, "Ce": 1.88, "Y": 2.04, "S": -1.39}, "mean_basin_volumes_Å3": {"Cs": 35.5, "Ce": 20.3, "Y": 14.8, "S": 32.9}}, "structure": {"cell": {"a": 8.223, "c": 24.068}, "sites": [["Cs", "3a", 0, 0, 0], ["Cs", "9e", 0.5, 0, 0], ["Ce", "3b", 0, 0, 0.5], ["Y", "9d", 0.5, 0, 0.5], ["S", "6c", 0, 0, 0.2275], ["S", "18h", 0.1623, 0.8377, 0.1051]], "relaxed_in": "r²SCAN+rVV10", "starting_structure": "a calculated one from the Alexandria database"}, "ground_state": {"method": "r²SCAN+rVV10", "program": "our DFT code", "energy_above_hull_meV_per_atom": 7, "magnetic_order": "ferromagnetic", "kind_of_order_is_decided_in_this_method": false}, "notes_on_the_results": {"notes": ["The remaining notes are on the crystal's structure and ground state.", "The magnetic order is undecided, since the lowest states are too close to rank with confidence. The spins lie 8.2 Å or more apart and hardly couple, so they would be paramagnetic at all but the lowest temperatures."]}, "run_times": {"this_property": ["Our DFT code, r²SCAN+rVV10 single point with Bader charges (16 atoms, 108 k-points, spin-polarised): 42 s on 16 vCPUs (Intel Xeon)."]}}